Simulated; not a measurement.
{"formula": "MgGeO3", "space_group": "Cmcm", "property": "point defect", "of": {"defect": "interstitial O"}, "method": {"name": "HSE06 supercell at one k-point, with the atoms held where r²SCAN left them after a search in PBEsol, and corrected for its size", "program": "VASP 6.6.1, with our DFT code for the band gap and the permittivities, and pydefect 0.10.1 for the correction", "known_error": "This sort of defect wasn't checked systematically, but donors' levels deeper than 0.1 eV were 0.3 eV from measured ones on average, and anion vacancies' 0.5 eV."}, "notes": ["Charges from +2 to −2 were calculated, in a supercell of 120 atoms whose images lie 10.9 Å apart. There, at one mean-value k-point, away from Γ, VASP relaxed 17 defect structures with PBEsol, and then, with r²SCAN, the best at each charge that the defect held. A relaxation stops, often at its first step in the second functional, once it is predicted to gain under 4 meV more in the first or 8 meV in the second, and that gain is counted. One that runs out of steps may have up to 50 meV left. The size correction (after Kumagai and Oba) uses a static permittivity of 11 to 36 by axis.", "Each charge's spin was chosen at a k-point that splits degenerate levels, and in PBEsol unless another came close there, so a higher one may be the true one. Only its likeliest places were calculated, so a lower one may have been missed. Only the nearest neighbours are listed, so longer bonds may be left out.", "The remaining notes are on the crystal's structure and ground state.", "The gap in r²SCAN is typically 20 to 30% too narrow, by our tests."], "caution": "Some of these results are doubtful; see the notes after them.", "structure": {"cell": {"a": 2.809, "b": 9.342, "c": 6.931}, "sites": [["Mg", "4c", 0, 0.26, 0.25], ["Ge", "4a", 0, 0, 0], ["O", "4c", 0, 0.9169, 0.25], ["O", "8f", 0, 0.3691, 0.5599]], "relaxed_in": "r²SCAN", "starting_structure": "a calculated one from the Materials Project"}, "values": {"host_band_gap_eV": 4.73, "stable_charges": [1, 0, -2], "transition_levels": [{"charges": "+1/0", "above_valence_band_eV": 1.19, "below_conduction_band_eV": 3.54}, {"charges": "0/-2", "above_valence_band_eV": 4.24, "below_conduction_band_eV": 0.49}]}, "ground_state": {"method": "r²SCAN", "program": "our DFT code", "energy_above_hull_meV_per_atom": 140, "magnetic_order": "none"}, "notes_on_the_results": {"notes": ["VASP then ran HSE06 on five of the defect's structures and on the perfect cell, with the atoms held. Those are the states that were stable in r²SCAN or might become so, and the hybrid hasn't tested any other charge. The valence-band top is the perfect cell's highest level, moved by r²SCAN's step from its k-point to the true top, and the gap of 4.7 eV is HSE06's by our DFT code.", "As the Fermi level rises through the gap, the defect's charge goes from +1 to 0, then −2. (+1/0) lies 1.19 eV above the valence-band top and 3.54 eV below the conduction-band bottom. (0/−2) lies 4.24 eV above the valence-band top and 0.49 eV below the conduction-band bottom. It takes more than one electron at once (negative U), and there the charge −1 lies 0.46 eV higher.", "Counting from the valence-band top, the study from r²SCAN's energies, in the same gap, has (+1/0) at 1.46 eV; (0/−2) at 4.30 eV.", "At a charge of −2, it has 1 Ge at 1.71 Å and 3 Mg at 1.90 to 2.05 Å, and 2 O atoms have moved 0.8 to 0.9 Å away from it. At a charge of 0, it has 1 O at 1.42 Å, and one O atom has moved 0.8 Å away from it. At a charge of +1, with one unpaired electron and 75% of the atoms' spin on two O, it has 1 O at 1.33 Å, and one O atom has moved 0.7 Å away from it.", "At a charge of +1, HSE06 leaves a force of 1.6 eV/Å, net of any in the perfect cell, on an atom, so that state might gain up to some tenths of an eV by relaxing.", "HSE06 often makes so wide a gap too narrow, by a few tenths of an eV or, in the widest, by over 2 eV, so levels may lie further from one edge or both than is given, and one just inside the true gap may be missed.", "The remaining notes are on the crystal's structure and ground state.", "The crystal lies 140 meV per atom above another structure of this formula, a measured one (COD 9000963) in space group C2/c."]}, "run_times": {"this_property": ["Our DFT code, r²SCAN single point (10 atoms, 120 k-points): 8 s on 4 vCPUs (AMD EPYC).", "Our DFT code, HSE06 single point with band energies (10 atoms, 81 k-points, bands at 4 k-points): 24 s on 16 vCPUs (AMD EPYC).", "Our DFT code, r²SCAN single point with band energies (10 atoms, 300 k-points, bands at 4 k-points): 18 s on 4 vCPUs (AMD EPYC).", "Our DFT code, r²SCAN DFPT Γ-point phonons, permittivity and Born charges with their ground state (10 atoms, 120 k-points, further k-points of its own for the field's response): 12 s on 16 vCPUs (AMD EPYC).", "pydefect, finite-size charge corrections, 20 runs: 2 to 3 s each on 4 vCPUs (AMD EPYC), summing to 49 s.", "Its runs, timed or not, include those on the perfect crystal, and the semilocal search for the defect's structures."]}}